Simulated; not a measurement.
{"formula": "Li4RhIrO6", "space_group": "C2", "property": "orbital make-up of the electronic states", "method": {"name": "r²SCAN, with Löwdin's projections of the states", "program": "our DFT code", "known_error": "In our tests on 61 crystals, our DFT code and VASP agreed within 0.05 eV on a centre and 1 point on a share nine times in ten, but another choice of orbitals often changes a share by 10 to 60% of itself, and typically moves a centre by 0.1 eV, or by 0.3 for an early metal's d and 0.7 for a metal's p."}, "notes": ["Our DFT code projects the states on free atoms' orbitals, made orthogonal by Löwdin's method, and our own script averages over energy, so counts and shares are approximate.", "A shell's centre is the mean energy of the middle 80% of its filled states, over all its element's atoms, and its marks are the means around their 10% and 90% points. Its count includes its share of the bonds, so a formally empty shell has one too.", "What a shell has below the lowest energy that is counted, as in the 2s bands of N, O and F, is left out, so its count can be short.", "Energies are from the valence-band top, and states are counted down to −12 eV. A shell may have gaps between its marks, so its centre is a mean and needn't be a level. Weight in a distant band can pull a mark far out, and the centre too.", "The shares of the highest filled and the lowest empty state are means over any states that are degenerate with them. Those within 0.3 eV can differ, since a flatter band nearby can outweigh that state.", "The rest of the states lies in shells that aren't named, such as most elements' outer s, or in no orbital, as between the atoms. Most metals' empty p shells aren't projected on, so their neighbours' counts and shares take in part of that weight.", "These states are calculated without spin–orbit coupling, which would split Ir 5d, and could mix or swap the make-up of the band edges.", "The remaining notes are on the crystal's structure and ground state.", "The ground state's two gaps alone don't show whether spin–orbit coupling has inverted the bands.", "The magnetic orders were compared without spin–orbit coupling, which is strong on Ir, and can change which is lowest.", "r²SCAN can choose the wrong magnetic order, or give one to a crystal that really has none."], "caution": "The crystal's structure or ground state is in some doubt; see the notes after the results.", "values": {"filled_shells": {"Rh 4d": {"electrons_per_atom": 7.2, "centre_eV": -3.04, "lower_mark_eV": -6.6, "upper_mark_eV": -0.6}, "Ir 5d": {"electrons_per_atom": 6.5, "centre_eV": -4.31, "lower_mark_eV": -7.0, "upper_mark_eV": -0.4}, "O 2p": {"electrons_per_atom": 5.0, "centre_eV": -4.16, "lower_mark_eV": -6.7, "upper_mark_eV": -1.4}}, "shares_within_0.3_eV_of_the_valence_band_top_percent": {"O 2p": 43, "Ir 5d": 43, "Rh 4d": 12, "the rest": 3}, "shares_within_0.3_eV_of_the_conduction_band_bottom_percent": {"Ir 5d": 50, "O 2p": 36, "Rh 4d": 11, "the rest": 3}, "shares_of_the_highest_filled_state_percent": {"O 2p": 53, "Ir 5d": 36, "Rh 4d": 9, "the rest": 2}, "shares_of_the_lowest_empty_state_percent": {"Ir 5d": 58, "O 2p": 37, "Rh 4d": 1, "the rest": 4}}, "structure": {"cell": {"a": 5.144, "b": 8.698, "c": 5.118, "beta": 110.02}, "sites": [["Li", "2a", 0, 0, 0], ["Li", "2a", 0, 0.3211, 0], ["Li", "2a", 0, 0.6632, 0], ["Li", "2b", 0, 0.1611, 0.5], ["Rh", "2b", 0, 0.8245, 0.5], ["Ir", "2b", 0, 0.4984, 0.5], ["O", "4c", 0.2406, 0.658, 0.7468], ["O", "4c", 0.2477, 0.4904, 0.27], ["O", "4c", 0.2462, 0.3373, 0.7308]], "relaxed_in": "r²SCAN", "starting_structure": "a calculated one from the Open Quantum Materials Database"}, "ground_state": {"method": "r²SCAN", "program": "our DFT code", "energy_above_hull_meV_per_atom": 1, "magnetic_order": "antiferromagnetic", "kind_of_order_is_decided_in_this_method": false}, "notes_on_the_results": {"notes": ["The remaining notes are on the crystal's structure and ground state.", "The magnetic order is undecided, since the lowest states are too close to rank with confidence.", "Without a U, the gap in r²SCAN of a compound with moments on an open d shell can be several times too narrow."]}, "run_times": {"this_property": ["Our DFT code, r²SCAN single point with density of states (24 atoms, 256 k-points, 1,014-point k-mesh for the density of states, spin-polarised): 2.6 min on 16 vCPUs (Intel Xeon)."]}}